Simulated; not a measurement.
{"formula": "Na5TcO4F2", "space_group": "Amm2", "property": "altermagnetism and spin splitting", "method": {"name": "r²SCAN", "program": "dft", "known_error": "Its classing of a given order agreed with a second analysis for all 137 antiferromagnets in our tests, so it is as sure as the calculated order and structure."}, "notes": ["These values belong to the calculated collinear order, which may well not be the real one, and another order would have others.", "In the calculated order, spins are opposed in half of the Tc–Tc pairs at 5.38 Å and in all at 5.53 Å. The real crystal's pattern can be another.", "The remaining notes are on the crystal's structure and ground state.", "r²SCAN can choose the wrong magnetic order, or give one to a crystal that really has none."], "caution": "The crystal's structure or ground state is in some doubt; see the notes after the results.", "structure": {"cell": {"a": 6.623, "b": 9.226, "c": 5.535}, "sites": [["Na", "2a", 0, 0, 0], ["Na", "8f", 0.2499, 0.1884, 0.4956], ["Tc", "2b", 0.5, 0, 0.0128], ["O", "4c", 0.2819, 0, 0.2173], ["O", "4e", 0.5, 0.16, 0.8168], ["F", "4d", 0, 0.1931, 0.7693]], "relaxed_in": "r²SCAN", "starting_structure": "a calculated one from the Alexandria database"}, "values": {"is_altermagnet": false, "largest_spin_moment_within_a_sphere_μB": 0.91}, "ground_state": {"method": "r²SCAN", "program": "dft", "energy_above_hull_meV_per_atom": 63, "magnetic_order": "antiferromagnetic"}, "notes_on_the_results": {"notes": ["It isn't an altermagnet, since a translation takes one spin's atoms to the other's, which makes the two spins' bands the same at every k-point. None of the orders that were searched is one.", "The remaining notes are on the crystal's structure and ground state.", "Without a U, the gap in r²SCAN of a compound with moments on an open d shell can be several times too narrow."]}}